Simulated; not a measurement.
{"formula": "PrRh3B", "space_group": "Pm-3m", "property": "electric field gradients and quadrupole couplings", "method": {"name": "r²SCAN", "program": "our DFT code", "known_error": "In our tests on 74 crystals, none a known magnet or with a U, 83 quadrupole couplings lay typically 10% from the measured ones, but small ones can be far off, and in four salts with nearly degenerate d orbitals Fe's Mössbauer splittings were mostly 1.6 to 3 times too large."}, "notes": ["The gradients are for atoms at rest. Vzz is the tensor's principal value of largest size.", "The gradients are those of the magnetic state, whose order, uneven filling of the orbitals or slight distortion can give a site a gradient or an asymmetry that the structure's symmetry forbids. Where it makes a site's atoms differ, the largest is given.", "In our tests on five metals of lanthanides with 4f in the core, each relaxed in both codes, our DFT code's and VASP's gradients at atoms other than the lanthanide and Pt differed by up to a quarter, and small ones and their asymmetries by more.", "The remaining notes are on the crystal's structure and ground state.", "Pr is calculated as trivalent, with its 4f electrons held in the core, so their moment and levels are left out. Its PAW file is pslibrary's, regenerated with an added f projector that was set by agreement with VASP."], "caution": "The crystal's structure or ground state is in some doubt; see the notes after the results.", "values": {"sites": {"Pr": {"Vzz_1e21_V_per_m2": 0.0}, "Rh": {"Vzz_1e21_V_per_m2": -4.29, "asymmetry": 0.0, "Vzz_axis": "along ⟨100⟩ (towards a neighbouring B)"}, "B": {"Vzz_1e21_V_per_m2": 0.0}}}, "structure": {"cell": {"a": 4.246}, "sites": [["Pr", "1a", 0, 0, 0], ["Rh", "3c", 0, 0.5, 0.5], ["B", "1b", 0.5, 0.5, 0.5]], "relaxed_in": "r²SCAN", "starting_structure": "a measured one from the Crystallography Open Database"}, "ground_state": {"method": "r²SCAN", "program": "our DFT code", "energy_above_hull_meV_per_atom": 0, "magnetic_order_without_4f_moments": "ferromagnetic", "kind_of_order_is_decided_in_this_method": false}, "notes_on_the_results": {"notes": ["Among the atoms of Rh, Vzz lies along 3 different directions.", "By Löwdin's projections, Rh's d orbitals hold 8.31 electrons, and dxy + dx²−y² − (dxz + dyz)/2 − dz² is +0.37, with z along the axis of Vzz. These counts move charge from anions to cations, so they compare only between sites with like neighbours, and to about 0.03 electron. A positive imbalance makes Vzz more positive, but uneven p orbitals, which aren't counted, often outweigh it.", "The remaining notes are on the crystal's structure and ground state.", "The magnetic order is undecided, since the lowest states are too close to rank with confidence. DFT often gives a metal weak moments, outside its 4f shells, that the real one lacks, so this one's may not be real."]}, "run_times": {"this_property": ["Our DFT code, r²SCAN single point with electric field gradients, 2 runs (5 atoms, spin-polarised): 32 s (2,916 k-points) and 50 s (5,324 k-points) on 4 vCPUs (AMD EPYC).", "Our DFT code, r²SCAN single point (5 atoms, 1,024 k-points, spin-polarised): 23 s on 4 vCPUs (AMD EPYC).", "Together these used 7.0 vCPU-minutes."]}}